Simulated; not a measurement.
{"formula": "AgCuInGaSe4", "space_group": "I-4", "property": "band gap under pressure", "method": {"name": "r²SCAN+rVV10, from cells of slightly less and more volume with the shape and atoms relaxed, at 0 K", "program": "dft", "known_error": "In our tests of r²SCAN on nine mostly stiff crystals without moments, the gap's dE/d ln V was on average 1.0 eV from the measured one and its dE/dP 7 meV per GPa, though a soft crystal's error per GPa can be many times that."}, "notes": ["The remaining notes are on the crystal's structure and ground state.", "r²SCAN+rVV10 puts Cu's and Ag's filled d levels too high, so such a compound's gap is typically 0.6 to 1.1 eV too narrow, and can close."], "values": {"gap_slope_with_pressure_meV_per_GPa": 44.2, "gap_slope_with_log_volume_eV": -2.79, "least_direct_gap_slope_with_log_volume_eV": -2.79, "hydrostatic_bulk_modulus_GPa": 63.1}, "structure": {"cell": {"a": 5.874, "c": 11.287}, "sites": [["Ag", "2a", 0, 0, 0], ["Cu", "2c", 0, 0.5, 0.25], ["In", "2d", 0, 0.5, 0.75], ["Ga", "2b", 0, 0, 0.5], ["Se", "8g", 0.2199, 0.2497, 0.374]], "relaxed_in": "r²SCAN+rVV10", "starting_structure": "a calculated one from the Materials Project"}, "ground_state": {"method": "r²SCAN+rVV10", "program": "dft", "energy_above_hull_meV_per_atom": 4, "band_gap_eV": 0.32, "magnetic_order": "none"}, "notes_on_the_results": {"notes": ["With 1% less and more volume (steps of 0.01 in ln V), and the shape and atoms relaxed, the pressure changes by +0.65 and −0.62 GPa, which is a bulk modulus of 63.1 GPa. Each 1% of volume changes a by 0.31% and c by 0.37%.", "The r²SCAN+rVV10 gap changes by +28 meV when squeezed and by −28 meV when stretched, so dE/d ln V is −2.79 eV and dE/dP is 44.2 meV per GPa.", "The gap stays direct, so the least direct gap has nearly the same slope."]}, "run_times": {"this_property": ["r²SCAN+rVV10 relaxation in a fixed cell, 5 runs (8 atoms, 200 k-points): from 11 s (1 step) to 34 s (3 steps) on 16 vCPUs (AMD EPYC), summing to 1.9 min.", "r²SCAN+rVV10 single point with band energies, 3 runs (8 atoms, 128 k-points, bands at 44 k-points): 22 to 23 s each on 4 vCPUs (AMD EPYC), summing to 67 s.", "Together these used 34 vCPU-minutes."]}}